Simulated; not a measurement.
{"formula": "SrCoIrB2", "space_group": "I-4m2", "property": "optical response and colour of a metal", "method": {"name": "r²SCAN", "program": "dft", "known_error": "In our tests on 21 metals, its reflectance near 633 nm missed the measured one by 4 percentage points in the median, but by 19 to 28 in copper, TiN and AuAl₂, and in an earlier test by 38 in VN."}, "notes": ["The spectrum is that of independent particles, without local fields or spin–orbit coupling. The free electrons' damping isn't calculated, but taken as 0.1 eV. The transitions between bands are smeared by 0.1 eV, and their lifetimes, which would smooth peaks and dips, are left out.", "A reflectance is a flat surface's at normal incidence, and the colour is that of its mirror reflection in daylight. They and ε are means over polarisations. The film is free-standing and has that mean ε, and the sunlight is AM1.5G. The sphere is far smaller than the wavelength, and a value for a range is a mean over photon energy. The dip is the lowest clear local minimum from 390 to 750 nm, and its place is only rough.", "The lowest plasmon is taken as the first energy at which ε₁ rises through zero with an ε₂ under 2, or under 5 if that zero is sharp. The strongest peak of energy loss can lie far higher. Over 8 eV ε₁ often grazes zero, so the plasmon can be many eV wide, and another zero could have counted. Its energy hasn't been tested against measurement.", "The remaining notes are on the crystal's structure and ground state.", "r²SCAN puts the magnetic metals Cr, Fe and Co too low in energy beside many of their compounds, so one that has been made can seem unstable, most of all where that element is among its competing phases."], "structure": {"cell": {"a": 3.763, "c": 10.653}, "sites": [["Sr", "2a", 0, 0, 0], ["Co", "2c", 0, 0.5, 0.25], ["Ir", "2d", 0, 0.5, 0.75], ["B", "4e", 0, 0, 0.3251]], "relaxed_in": "r²SCAN", "starting_structure": "a calculated one from the Alexandria database"}, "values": {"unscreened_plasma_energy_of_free_electrons_eV": 2.16, "least_unscreened_plasma_energy_over_polarisations_eV": 1.79, "polarisation_of_plasmon_and_onset": "across c", "lowest_plasmon_eV": 14.08, "interband_onset_eV": null, "reflectance_percent": {"450 nm": 29, "550 nm": 41, "633 nm": 44, "650 nm": 44}, "permittivity_at_633_nm": {"ε1": 3.6, "ε2": 14}, "dip_in_reflectance": {"wavelength_nm": 460, "reflectance_percent": 28}, "interband_ε2": {"0.5 eV": 56, "0.75 eV": 25, "1 eV": 21, "1.25 eV": 14, "1.5 eV": 10, "2 eV": 14, "3 eV": 7.5, "5 eV": 5.8}, "colour_CIELAB": {"L*": 70, "a*": 0, "b*": 14, "C*": 14}, "sunlight_absorbed_by_an_opaque_piece_percent": 57, "daylight_through_a_10_nm_film_percent": 38, "width_of_hyperbolic_range_eV": 0.0, "absorption_of_a_small_sphere_in_water_um2_per_um3": {"400 to 700 nm": 16, "700 to 1350 nm": 8.2}, "mean_interband_ε2_from_800_to_2500_nm": 21}, "ground_state": {"method": "r²SCAN", "program": "dft", "energy_above_hull_meV_per_atom": 39, "magnetic_order": "none"}, "notes_on_the_results": {"notes": ["The free electrons' plasma energy is 2.16 eV (2.3 across c and 1.8 along c). The plasmon is given for light polarised across c, where the crystal conducts best. That polarisation's ε₁ first rises through zero at 0.22 eV, but with an ε₂ of 66 that is too damped to count as a plasmon. The lowest zero that is sharp, or has little loss, is the plasmon at 14.08 eV.", "Up to 8 eV, the mean ε₂ of the transitions between bands has local peaks of 82 at 0.4 eV, 15 at 1.9 eV and 12 at 3.8 eV. For light polarised across c, the ε₂ of the transitions between bands is already over 1 at 0.3 eV, the lowest energy that is looked at, so no onset is given. A clear window, in which it stays under 1 just above the plasmon, is looked for only where the plasmon lies under 5 eV.", "At 633 nm, by axis, ε is 2.1 + 18i across c and 6.7 + 8.0i along c. Depending on the polarisation, it reflects 50% across c and 32% along c, a contrast of 17 points by the unrounded values.", "Between 0.5 and 5 eV, a small sphere of it in water absorbs with its most prominent peak at 1.37 eV, where its cross-section for each volume is 13 μm² per μm³ and ε is −0.49 + 5.8i for the polarisation that absorbs most. By 5 eV that cross-section has risen further, to 54. The sphere's plasmon needs ε₁ near −3.5 and a small ε₂.", "From 4.43 eV to 5.46 eV, ε₁ is negative for one polarisation and positive for another, and that is the widest of several such stretches. But to count as hyperbolic it has to be larger in size than ε₂ in both, and no such range is 0.05 eV wide. Within that stretch it comes nearest at 4.56 eV, where ε is −1.0 + 8.0i across c and 3.3 + 3.7i along c."]}, "run_times": {"this_property": ["r²SCAN single point with independent-particle optics (5 atoms, 800 k-points, 400-point k-mesh for the optics, 65 bands, k·p interpolation between the k-points): 35 s on 4 vCPUs (AMD EPYC)."]}}